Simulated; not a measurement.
{"material": "amorphous Si₅₆B₂₂P₂₂ oxide", "family": "silicate glasses and oxynitrides", "design": {"base": "Si", "second": "B", "second_percent": 22, "third": "P", "third_percent": 22, "fourth": null, "fourth_percent": 0, "nitrogen": 0}, "nominal_atomic_percent": {"B": 7.33, "O": 66.67, "P": 7.33, "Si": 18.67}, "method": "One cell of this glass, which learned potentials quenched from the melt and DFT then relaxed. One cell's values scatter about the glass's. Springs kept the hot anions from pairing. So fast a quench leaves more disorder than a real glass has, and the composition may really crystallise or unmix. VASP then calculated the cells in r²SCAN+rVV10 at one k-point, without spin. A cell counts as relaxed if no force is over 0.15 eV/Å. A learned potential proposes how the ions follow a strain or a field, and directions in which it slides are pinned. That can leave one cell's modulus a fifth too high. The moduli are Voigt's averages, an upper bound. Neighbours are counted within 1.32 times the cation's usual distance to its three nearest anions, and their means are over the cations. The mean bond length averages each kind of bond's median. The formation energy is from the elements' crystals and molecules, whose runs had their own cutoff and k-meshes, with no correction. The electrons' responses are plain r²SCAN's. The spectrum is of independent electrons on a finer mesh, with the empty bands raised by HSE06's shift. Tauc's line is fitted where α is 30,000 to 200,000 per cm, and no gap is given where it ends well below the cells' lowest transitions. The index is at 633 nm, from ε∞ in a finite field, with that spectrum's dispersion.", "check_against_measurements": {"summary": "Against measurements on dense films and bulk glasses of oxides and oxynitrides, this method's mean error, and its root-mean-square error in a change, were: density 1% low and 5% (45 cases); Young's modulus 18% low and 21% (29 cases); index 1% high and 3% (34 cases); dielectric constant κ 3% low and 37% (76 cases); Tauc gap 13% low and 23% (31 cases, and 1 with no value). Over amorphous materials of all sorts, they were 1% high and 2% for 50 bond lengths, and 1% high and 13% for 53 coordination numbers. No formation energy or thermal conductivity was compared.", "properties": {"density": {"bar": "met", "least_change_taken_as_resolved": "12%"}, "Young's modulus": {"bar": "missed, with an error in a change of 21% (23% among films), against a bar of 11% and 64% for predicting no change", "least_change_taken_as_resolved": "26%"}, "refractive index": {"bar": "missed, with an error in a change of 4.1% among films, against a bar of 3.5% and 19% for predicting no change", "least_change_taken_as_resolved": "7%"}, "dielectric constant κ": {"bar": "missed, with an error in a change of 37% (45% among films), against a bar of 15% and 90% for predicting no change", "least_change_taken_as_resolved": "57%"}, "Tauc gap": {"bar": "missed, with an error in a change of 23%, against a bar of 9% and 39% for predicting no change", "least_change_taken_as_resolved": "26%"}, "mean bond length": {"bar": "missed, with an error in a change of 2.7% among films, against a bar of 2% and 22% for predicting no change", "least_change_taken_as_resolved": "4%"}, "mean coordination number": {"bar": "missed, with an error in a change of 13% (15% among films), against a bar of 10% and 69% for predicting no change", "least_change_taken_as_resolved": "17%"}}}, "atoms_in_the_cell": {"B": 7, "O": 66, "P": 7, "Si": 19}, "density_g_per_cm3": 1.999, "youngs_modulus_gpa": 40.195, "mean_coordination": 3.818, "mean_bond_length_angstrom": 1.56, "formation_energy_ev_per_atom": -2.71, "static_dielectric_constant": 3.51, "refractive_index": 1.427, "tauc_gap_ev": 7.972, "bulk_modulus_gpa": 23.642, "shear_modulus_gpa": 16.519, "electronic_dielectric_constant": 2.016, "hse06_gap_between_levels_at_gamma_ev": 6.449, "failures": [], "structure_from_the_learned_potential": {"cubic_cell_side_angstrom": 11.605, "positions_angstrom": {"B": [[4.884, 0.1, 10.838], [8.77, 9.384, 2.192], [4.521, 8.646, 4.187], [5.501, 7.265, 5.893], [1.756, 4.136, 10.242], [0.395, 6.695, 6.586], [3.658, 0.524, 6.05]], "O": [[8.329, 1.648, 0.215], [10.803, 3.474, 6.092], [10.556, 4.073, 9.254], [8.472, 7.259, 8.025], [11.279, 7.976, 6.706], [5.501, 7.779, 4.618], [6.847, 11.219, 7.51], [3.119, 4.175, 10.473], [4.403, 7.434, 6.687], [9.145, 8.744, 1.049], [7.727, 6.517, 10.443], [2.567, 9.369, 7.09], [1.817, 10.348, 11.482], [8.827, 2.302, 7.228], [4.941, 9.609, 3.305], [6.218, 1.951, 8.548], [7.567, 5.521, 3.074], [6.299, 2.391, 1.637], [0.539, 10.892, 6.893], [9.032, 8.803, 10.049], [8.865, 7.752, 5.463], [8.704, 3.422, 2.104], [1.796, 6.948, 6.3], [3.376, 1.582, 5.251], [5.111, 3.153, 4.344], [1.703, 10.712, 9.026], [7.768, 3.323, 4.369], [0.532, 9.869, 1.906], [3.454, 6.225, 8.968], [11.373, 9.018, 11.278], [7.539, 9.148, 2.691], [6.891, 10.37, 4.961], [8.923, 5.297, 6.309], [1.214, 2.899, 9.939], [1.005, 5.263, 10.247], [6.557, 11.534, 2.587], [4.701, 11.294, 5.993], [11.411, 5.973, 5.442], [7.387, 4.134, 11.569], [3.591, 11.599, 10.302], [0.24, 5.892, 7.785], [6.296, 3.709, 6.565], [3.257, 8.63, 4.704], [0.154, 11.031, 4.215], [7.182, 4.414, 8.972], [3.47, 9.055, 9.949], [10.522, 1.077, 5.797], [8.379, 0.559, 9.42], [9.819, 4.586, 3.922], [11.041, 8.51, 4.055], [6.634, 1.32, 5.465], [10.562, 1.657, 10.459], [9.646, 11.008, 11.391], [9.645, 10.279, 2.778], [9.956, 10.063, 5.857], [2.738, 0.299, 7.092], [4.642, 4.004, 8.558], [5.304, 5.354, 10.55], [4.951, 0.407, 0.542], [2.754, 3.175, 3.379], [11.276, 1.923, 7.96], [6.601, 6.627, 6.36], [1.794, 7.924, 0.811], [5.955, 11.49, 10.048], [10.31, 6.576, 9.865], [4.334, 1.215, 2.972]], "P": [[3.823, 2.368, 3.916], [2.761, 10.285, 10.216], [1.914, 10.663, 7.487], [4.079, 5.077, 9.59], [1.018, 9.124, 0.609], [10.23, 2.234, 6.819], [8.392, 4.353, 3.34]], "Si": [[2.957, 7.975, 6.188], [6.876, 0.516, 8.86], [6.476, 2.891, 5.214], [8.195, 6.728, 6.528], [11.293, 2.657, 9.44], [6.141, 3.509, 8.143], [7.671, 2.916, 0.95], [6.921, 5.135, 10.406], [11.35, 5.522, 9.233], [11.071, 11.186, 5.671], [10.261, 4.897, 5.476], [5.56, 0.988, 1.911], [11.164, 9.883, 3.212], [6.485, 10.127, 3.398], [8.88, 7.258, 9.569], [9.222, 0.824, 10.767], [10.307, 8.473, 5.538], [9.779, 9.409, 11.328], [6.332, 11.451, 6.003]]}}, "structure_relaxed_by_dft": {"cubic_cell_side_angstrom": 11.607, "positions_angstrom": {"B": [[4.868, 0.154, 10.838], [8.781, 9.421, 2.168], [4.555, 8.648, 4.225], [5.531, 7.255, 5.938], [1.762, 4.122, 10.204], [0.41, 6.663, 6.569], [3.675, 0.476, 6.057]], "O": [[8.277, 1.643, 0.228], [10.819, 3.428, 6.123], [10.547, 4.073, 9.245], [8.536, 7.23, 8.015], [11.308, 7.96, 6.652], [5.558, 7.819, 4.684], [6.854, 11.254, 7.516], [3.132, 4.156, 10.438], [4.414, 7.395, 6.715], [9.17, 8.759, 1.037], [7.726, 6.543, 10.44], [2.561, 9.324, 7.091], [1.843, 10.332, 11.475], [8.801, 2.259, 7.165], [4.952, 9.62, 3.341], [6.203, 1.997, 8.53], [7.626, 5.528, 3.091], [6.266, 2.447, 1.647], [0.532, 10.824, 6.905], [9.04, 8.815, 10.026], [8.873, 7.705, 5.447], [8.701, 3.417, 2.1], [1.817, 6.892, 6.3], [3.436, 1.559, 5.285], [5.082, 3.183, 4.346], [1.716, 10.672, 9.027], [7.741, 3.311, 4.341], [0.545, 9.837, 1.883], [3.446, 6.28, 9.049], [11.378, 9.074, 11.24], [7.535, 9.221, 2.646], [6.935, 10.413, 4.946], [8.937, 5.252, 6.303], [1.208, 2.886, 9.911], [1.015, 5.252, 10.225], [6.497, 11.595, 2.605], [4.71, 11.236, 6.008], [11.43, 5.92, 5.434], [7.404, 4.151, 11.566], [3.57, 0.022, 10.3], [0.212, 5.894, 7.784], [6.304, 3.75, 6.55], [3.28, 8.587, 4.721], [0.184, 10.99, 4.223], [7.192, 4.44, 8.972], [3.553, 9.101, 9.949], [10.549, 1.036, 5.816], [8.374, 0.615, 9.419], [9.836, 4.507, 3.935], [11.026, 8.488, 4.013], [6.564, 1.342, 5.474], [10.541, 1.691, 10.512], [9.61, 11.022, 11.389], [9.67, 10.298, 2.764], [9.95, 10.03, 5.837], [2.724, 0.238, 7.07], [4.652, 4.092, 8.53], [5.306, 5.349, 10.57], [4.923, 0.465, 0.539], [2.668, 3.201, 3.535], [11.212, 1.875, 7.998], [6.621, 6.599, 6.408], [1.76, 7.895, 0.744], [5.94, 11.567, 10.045], [10.318, 6.573, 9.9], [4.268, 1.3, 2.953]], "P": [[3.783, 2.398, 3.968], [2.787, 10.294, 10.215], [1.91, 10.612, 7.489], [4.08, 5.108, 9.605], [1.017, 9.116, 0.572], [10.216, 2.189, 6.821], [8.411, 4.332, 3.343]], "Si": [[2.97, 7.928, 6.202], [6.872, 0.567, 8.853], [6.453, 2.912, 5.206], [8.22, 6.689, 6.531], [11.272, 2.652, 9.456], [6.141, 3.557, 8.128], [7.65, 2.931, 0.954], [6.925, 5.155, 10.41], [11.346, 5.523, 9.237], [11.081, 11.143, 5.673], [10.283, 4.843, 5.482], [5.508, 1.049, 1.917], [11.183, 9.872, 3.191], [6.486, 10.174, 3.394], [8.897, 7.261, 9.569], [9.198, 0.846, 10.784], [10.308, 8.443, 5.504], [9.778, 9.427, 11.309], [6.337, 11.459, 6.005]]}}, "run_times": ["melt and quench on the learned potential PET-MAD-S 1.6 (with VASP's single points, to correct its pressure), 6 runs (96 to 102 atoms): 4,456 to 8,124 s each on 4 vCPUs (AMD EPYC, Intel Xeon).", "r²SCAN+rVV10 relaxation in VASP, 6 runs (96 to 102 atoms): 275 to 678 s each on 16 vCPUs (AMD EPYC, Intel Xeon).", "r²SCAN response to a field in VASP, 4 runs (96 to 102 atoms): 1,501 to 2,157 s each on 16 vCPUs (AMD EPYC).", "r²SCAN response to a field in VASP (again, by damped steps, as the Born charges had missed their sum rule), 2 runs (99 atoms): 1,676 to 3,863 s each on 16 vCPUs (AMD EPYC).", "r²SCAN+rVV10 force constants in VASP, 4 runs (96 to 102 atoms): 467 to 969 s each on 16 vCPUs (AMD EPYC).", "r²SCAN+rVV10 elastic constants in VASP, 6 runs (96 to 102 atoms): 670 to 2,261 s each on 16 vCPUs (AMD EPYC, Intel Xeon).", "HSE06 levels in VASP, 4 runs (96 to 102 atoms): 111 to 194 s each on 16 vCPUs (AMD EPYC, Intel Xeon).", "r²SCAN optical spectrum in VASP, 4 runs (96 to 102 atoms): 578 to 801 s each on 16 vCPUs (AMD EPYC, Intel Xeon)."]}